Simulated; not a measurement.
{"material": "amorphous SiO₂/largely crystalline HfO₂ with an oxide layer of 75% In and 25% Ta", "family": "dipole layers between amorphous silica and largely crystalline hafnia", "design": {"dopant": "Ta", "codopant": "In", "share": 75}, "added_cations_1e14_per_cm2": {"In": 5.44, "Ta": 1.81}, "method": "Learned potentials made this structure. NEP89 quenched the two films, and PET-MAD relaxed them, and then, with every mass set to 25 u, melted the middle of the stack at 5000 K, held it at 3200 K for 4.5 ps, cooled it to 1400 K in 9 ps and then to 100 K, and relaxed it. r²SCAN at 500 eV (PAW, Γ point, dipole correction) then relaxed it for up to 12 steps, towards 0.12 eV/Å. Atoms tagged 0 stayed where the potentials put them, and those tagged 2 moved as one body. The undoped stacks' and crystalline oxides' values were calculated beforehand in the DFT code, with the same PAW files. A threshold shift is the vacuum step of a blank, which is the same stack with a layer of HfO₂, less this stack's.", "check_against_measurements": "This method missed its check: for six elements, differences between mean shifts were 0.32 V off, where 0.25 was allowed and predicting no change gives 0.44. That supports a large change's direction, and not its size. The other quantities are unchecked. No measured shift was compared for In.", "limits": "There is no silicon channel, gate metal or fixed charge, and the layer was put at the interface by hand. The potentials have no explicit long-range electrostatics. PET-MAD's energies favour large dipoles more than r²SCAN's do, so it probably exaggerates differences between layers. The slab's free faces can set its gap. The melt's height is fixed by an assumed volume for each oxide, which the added thickness mostly repeats.", "note": "This is one small glass. Its step scatters from glass to glass by 0.6 to 1.2 V, depending on the layer, so only the mean of many is a prediction. A state's shares are as the DFT code divides it among the atoms, and another division would give other shares.", "zero_of_the_shifts": "The blank only adds HfO₂ to HfO₂, which should shift nothing, yet its vacuum step lies 0.26 ± 0.05 V from that of the stack with no layer, for an unknown cause. So the zero of these shifts is unsure by about that much, and those from the blank were mostly more negative than the measured ones. This layer's mean shift is negative from the blank and positive from the stack with no layer, so the calculation doesn't show which way it moves a threshold.", "threshold_shift_of_all_cells_V": {"mean": -0.159, "standard_error": 0.066, "cells": 127, "mean_from_the_stack_with_no_layer": 0.106}, "r2SCAN": {"vacuum_step_hafnia_less_silica_eV": -1.178, "slab_gap_eV": 2.846, "highest_filled_state_shares": {"O": 0.95, "Si": 0.0, "Hf": 0.02, "In": 0.02, "Ta": 0.01}, "lowest_empty_state_shares": {"O": 0.5, "Si": 0.01, "Hf": 0.04, "In": 0.42, "Ta": 0.03}, "threshold_shift_V": -0.342, "largest_force_left_eV_per_angstrom": 0.121, "dopants": {"In": {"effective_coordination_number": 4.78, "oxygen_bond_angstrom": 2.131, "share_of_its_oxygens_on_Si": 0.32, "share_of_its_oxygens_on_Hf": 0.59}, "Ta": {"effective_coordination_number": 5.79, "oxygen_bond_angstrom": 2.013, "share_of_its_oxygens_on_Si": 0.15, "share_of_its_oxygens_on_Hf": 0.62}}, "Si_O_Si_bridges": 44, "oxygens_on_one_Si": 8, "O_O_bonds": 0}, "structure_from_the_learned_potentials": {"cell_angstrom": [10.5, 10.5, 29.0], "elements": "O Si O Si O O O Si O O Si Si O O Si Si O Si O Si O O O O O O Si O O Si Si O Si O O O O O O O O O Si O Si Si Si Si O O O O O O O O Si Si O O O O Si Si O O Si O O O O Si O O Hf O Hf O O O O O O O Hf Hf O Hf O O O O O O O O O O O Hf O Hf O O O Hf Hf O Hf O Hf O O O O Hf O O O O O Hf Hf Hf O Hf O Hf O O O O O Hf Hf O Hf Hf Hf O Hf O Hf O O O O In In O O In O O O In O O Ta In O Ta O O O In", "tags": "1001101011100111000101100011100111001000000110010111100010001011001111101211211111111112221221112222222121112221222121212221111122212112222111221111111111111111111111", "positions_angstrom": [[7.44, 10.458, 13.608], [8.084, 5.656, 6.489], [2.458, 1.23, 7.685], [1.427, 2.198, 11.05], [4.1, 6.054, 9.796], [4.621, 7.228, 5.394], [2.238, 2.962, 9.831], [8.967, 0.831, 7.073], [4.061, 7.271, 12.08], [5.824, 8.039, 10.255], [2.299, 2.11, 13.97], [7.81, 8.662, 6.69], [7.625, 8.585, 8.323], [8.36, 6.719, 10.459], [3.155, 6.192, 11.107], [6.622, 9.202, 9.455], [8.011, 5.58, 8.117], [2.859, 3.557, 5.656], [8.404, 7.239, 6.162], [8.352, 6.538, 12.064], [5.014, 1.647, 7.131], [1.378, 8.558, 12.656], [0.13, 3.0, 11.63], [6.356, 9.006, 6.058], [0.539, 3.223, 7.853], [4.599, 8.04, 7.857], [6.404, 2.63, 11.111], [9.356, 4.366, 9.905], [6.755, 6.852, 12.5], [5.016, 5.669, 5.808], [3.93, 6.607, 8.283], [7.267, 10.032, 10.751], [1.24, 7.374, 9.111], [2.981, 4.965, 12.087], [9.648, 1.973, 6.124], [4.716, 5.544, 7.386], [1.029, 0.821, 10.318], [10.43, 6.488, 8.841], [6.643, 5.344, 5.724], [5.637, 10.237, 8.647], [2.336, 6.854, 8.041], [2.965, 3.714, 7.267], [6.07, 1.26, 8.278], [8.029, 2.637, 11.343], [5.582, 7.78, 11.818], [10.417, 3.417, 6.334], [4.815, 8.59, 6.328], [10.334, 8.938, 12.423], [9.85, 0.458, 8.367], [9.952, 9.435, 10.896], [9.304, 7.662, 12.726], [2.31, 1.83, 12.366], [1.804, 6.929, 10.583], [3.967, 4.629, 5.061], [7.546, 1.38, 7.631], [0.984, 8.976, 8.933], [6.642, 10.473, 12.206], [3.644, 0.997, 6.543], [3.87, 9.921, 6.113], [9.304, 4.615, 6.104], [5.798, 3.986, 11.673], [1.226, 3.705, 5.352], [9.05, 5.818, 9.305], [9.217, 3.735, 11.372], [8.76, 9.914, 6.285], [3.258, 1.998, 5.296], [0.14, 10.192, 9.604], [5.86, 1.358, 12.012], [6.035, 2.258, 9.564], [6.774, 8.623, 18.244], [8.242, 8.934, 15.59], [2.073, 2.758, 8.219], [1.078, 6.394, 14.958], [3.229, 9.114, 22.118], [1.673, 0.1, 16.674], [0.222, 10.352, 18.562], [1.476, 8.0, 22.403], [1.544, 6.892, 18.175], [1.514, 7.861, 20.369], [5.258, 0.064, 19.163], [3.243, 4.556, 16.971], [8.55, 7.792, 20.281], [3.692, 6.011, 14.565], [8.419, 2.653, 20.28], [1.639, 3.732, 18.427], [3.096, 6.778, 19.668], [2.637, 4.906, 19.666], [10.227, 0.087, 23.506], [8.476, 4.184, 23.932], [4.975, 4.184, 23.939], [8.449, 4.221, 16.678], [8.478, 1.378, 23.881], [1.479, 9.438, 23.93], [4.891, 7.756, 20.357], [2.278, 8.69, 15.948], [10.17, 5.024, 19.337], [10.226, 9.114, 22.116], [8.475, 9.436, 23.932], [4.976, 6.627, 23.882], [3.228, 5.334, 23.508], [10.224, 1.337, 21.921], [3.229, 0.083, 23.508], [1.474, 6.628, 23.875], [6.86, 2.649, 18.158], [1.473, 1.38, 23.878], [8.754, 9.507, 17.854], [10.351, 6.926, 19.662], [7.084, 5.451, 18.98], [6.727, 0.085, 23.508], [3.229, 3.864, 22.117], [8.475, 2.749, 22.406], [0.087, 1.205, 15.9], [6.723, 3.865, 22.118], [3.228, 1.337, 21.926], [4.977, 9.435, 23.935], [2.197, 4.672, 15.28], [6.721, 6.588, 21.926], [4.414, 7.132, 18.089], [6.724, 9.116, 22.116], [1.535, 2.228, 20.212], [10.226, 6.586, 21.922], [8.475, 8.0, 22.406], [6.725, 5.333, 23.51], [3.377, 1.124, 19.618], [4.853, 2.357, 20.222], [0.646, 7.509, 16.559], [0.779, 4.438, 16.72], [6.715, 7.182, 19.716], [1.479, 4.186, 23.932], [3.228, 6.587, 21.924], [4.98, 1.378, 23.884], [5.224, 7.863, 15.947], [8.478, 6.625, 23.876], [10.117, 1.313, 19.749], [8.491, 4.04, 18.664], [10.228, 3.862, 22.117], [4.977, 7.997, 22.407], [1.478, 2.748, 22.404], [10.228, 5.334, 23.505], [8.125, 0.566, 16.809], [6.675, 1.417, 19.715], [8.388, 2.086, 14.754], [4.976, 2.747, 22.408], [6.725, 1.339, 21.924], [2.551, 1.904, 17.928], [5.271, 10.335, 16.332], [8.837, 5.0, 12.392], [6.926, 2.853, 16.069], [4.86, 5.85, 16.426], [10.425, 9.416, 16.287], [8.319, 0.163, 19.537], [4.719, 4.475, 13.304], [3.485, 3.177, 14.36], [5.578, 9.222, 12.626], [9.539, 7.54, 17.876], [9.955, 3.154, 15.754], [5.843, 4.404, 15.213], [2.445, 0.83, 14.932], [9.091, 0.18, 15.084], [6.338, 9.156, 14.901], [10.187, 2.683, 18.321], [4.881, 9.15, 17.687], [3.111, 9.881, 18.245], [1.067, 3.17, 14.347], [10.009, 10.124, 13.489], [2.551, 7.721, 14.045]]}, "structure_after_r2SCAN": {"cell_angstrom": [10.5, 10.5, 29.0], "elements": "O Si O Si O O O Si O O Si Si O O Si Si O Si O Si O O O O O O Si O O Si Si O Si O O O O O O O O O Si O Si Si Si Si O O O O O O O O Si Si O O O O Si Si O O Si O O O O Si O O Hf O Hf O O O O O O O Hf Hf O Hf O O O O O O O O O O O Hf O Hf O O O Hf Hf O Hf O Hf O O O O Hf O O O O O Hf Hf Hf O Hf O Hf O O O O O Hf Hf O Hf Hf Hf O Hf O Hf O O O O In In O O In O O O In O O Ta In O Ta O O O In", "tags": "1001101011100111000101100011100111001000000110010111100010001011001111101211211111111112221221112222222121112221222121212221111122212112222111221111111111111111111111", "positions_angstrom": [[7.174, 10.56, 13.51], [8.084, 5.656, 6.489], [2.458, 1.23, 7.685], [1.361, 2.202, 11.001], [4.056, 6.03, 9.782], [4.621, 7.228, 5.394], [2.207, 2.974, 9.821], [8.967, 0.831, 7.073], [4.1, 7.149, 12.067], [5.828, 7.992, 10.209], [2.079, 2.178, 13.892], [7.81, 8.662, 6.69], [7.625, 8.585, 8.323], [8.373, 6.737, 10.457], [3.106, 6.187, 11.09], [6.603, 9.18, 9.435], [8.011, 5.58, 8.117], [2.859, 3.557, 5.656], [8.404, 7.239, 6.162], [8.37, 6.559, 12.061], [5.014, 1.647, 7.131], [1.393, 8.72, 12.783], [0.017, 2.929, 11.559], [6.356, 9.006, 6.058], [0.539, 3.223, 7.853], [4.599, 8.04, 7.857], [6.284, 2.677, 11.055], [9.318, 4.37, 9.893], [6.797, 6.926, 12.489], [5.016, 5.669, 5.808], [3.93, 6.607, 8.283], [7.23, 10.035, 10.717], [1.239, 7.384, 9.104], [2.814, 4.924, 11.99], [9.648, 1.973, 6.124], [4.716, 5.544, 7.386], [1.026, 0.808, 10.279], [10.43, 6.488, 8.841], [6.643, 5.344, 5.724], [5.637, 10.237, 8.647], [2.336, 6.854, 8.041], [2.965, 3.714, 7.267], [6.07, 1.26, 8.278], [7.903, 2.675, 11.315], [5.573, 7.746, 11.776], [10.417, 3.417, 6.334], [4.815, 8.59, 6.328], [10.352, 8.953, 12.393], [9.85, 0.458, 8.367], [9.958, 9.386, 10.852], [9.386, 7.632, 12.711], [2.238, 1.855, 12.31], [1.799, 7.018, 10.594], [3.967, 4.629, 5.061], [7.546, 1.38, 7.631], [0.984, 8.976, 8.933], [6.454, 10.497, 12.078], [3.644, 0.997, 6.543], [3.87, 9.921, 6.113], [9.304, 4.615, 6.104], [5.662, 4.019, 11.625], [1.226, 3.705, 5.352], [9.047, 5.829, 9.304], [9.131, 3.724, 11.346], [8.76, 9.914, 6.285], [3.258, 1.998, 5.296], [0.135, 10.18, 9.586], [5.67, 1.373, 11.857], [5.99, 2.322, 9.494], [6.212, 8.802, 17.87], [7.895, 9.009, 15.422], [2.073, 2.758, 8.219], [0.966, 6.635, 14.788], [2.688, 9.324, 21.802], [1.216, 0.317, 16.577], [-0.312, 10.551, 18.292], [0.936, 8.21, 22.088], [1.048, 6.95, 17.937], [0.982, 8.048, 20.062], [4.744, 0.253, 18.889], [2.812, 4.666, 16.822], [7.992, 7.985, 19.938], [3.47, 5.981, 14.44], [7.896, 2.866, 19.973], [1.153, 3.96, 18.149], [2.574, 6.947, 19.389], [2.15, 5.08, 19.439], [9.686, 0.297, 23.191], [7.935, 4.394, 23.617], [4.434, 4.394, 23.624], [8.03, 4.315, 16.362], [7.938, 1.588, 23.566], [0.938, 9.648, 23.614], [4.357, 7.995, 20.026], [1.994, 8.885, 16.079], [9.633, 5.208, 19.041], [9.685, 9.324, 21.801], [7.935, 9.646, 23.616], [4.435, 6.837, 23.567], [2.687, 5.544, 23.193], [9.683, 1.547, 21.606], [2.688, 0.293, 23.193], [0.933, 6.838, 23.56], [6.37, 2.824, 17.88], [0.932, 1.59, 23.563], [8.26, 9.662, 17.55], [9.82, 7.096, 19.384], [6.528, 5.674, 18.532], [6.186, 0.295, 23.193], [2.688, 4.074, 21.802], [7.934, 2.959, 22.091], [-0.329, 1.396, 15.715], [6.182, 4.075, 21.803], [2.688, 1.547, 21.611], [4.436, 9.645, 23.62], [1.89, 4.803, 15.063], [6.18, 6.798, 21.611], [3.984, 7.258, 17.787], [6.183, 9.326, 21.801], [0.996, 2.462, 19.928], [9.686, 6.796, 21.606], [7.934, 8.21, 22.09], [6.184, 5.543, 23.195], [2.864, 1.348, 19.406], [4.345, 2.581, 19.932], [0.285, 7.691, 16.31], [0.343, 4.647, 16.406], [6.163, 7.373, 19.36], [0.939, 4.396, 23.616], [2.687, 6.798, 21.609], [4.439, 1.588, 23.569], [4.558, 8.058, 15.47], [7.937, 6.835, 23.56], [9.583, 1.538, 19.442], [7.972, 4.23, 18.32], [9.687, 4.072, 21.801], [4.436, 8.207, 22.092], [0.938, 2.958, 22.089], [9.687, 5.544, 23.19], [7.55, 0.706, 16.404], [6.155, 1.607, 19.425], [8.138, 2.207, 14.403], [4.435, 2.957, 22.093], [6.184, 1.549, 21.609], [2.026, 2.079, 17.689], [4.713, 10.521, 16.143], [8.809, 4.997, 12.385], [6.624, 2.768, 15.804], [4.569, 5.851, 16.298], [10.053, 9.597, 16.015], [7.782, 0.374, 19.178], [4.503, 4.461, 13.224], [3.258, 3.207, 14.338], [5.429, 9.233, 12.485], [9.11, 7.76, 17.59], [9.59, 3.351, 15.402], [5.577, 4.432, 15.098], [2.082, 0.893, 14.845], [8.807, 0.295, 14.801], [5.986, 9.366, 14.869], [9.679, 2.883, 18.016], [4.254, 9.333, 17.458], [2.568, 10.079, 18.213], [0.835, 3.259, 14.139], [9.793, 10.194, 13.302], [2.67, 7.962, 14.205]]}, "run_times": ["melt and quench of 2 cells with the learned potential PET-MAD, 64 runs (166 atoms): 2,047 to 6,101 s each on 4 vCPUs (AMD EPYC, Intel Xeon).", "r²SCAN relaxation, 128 runs (166 atoms): 127 to 1,337 s each on 16 vCPUs (AMD EPYC, Intel Xeon).", "HSE06 single point, 4 runs (166 atoms): 655 to 1,292 s each on 16 vCPUs (AMD EPYC, Intel Xeon)."]}